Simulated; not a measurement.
{"formula": "PtPS", "space_group": "Pbcn", "property": "refractive index and optical absorption", "method": {"name": "r²SCAN+rVV10 by independent particles, moved to HSE06's gap, without excitons, local fields, phonons or spin–orbit coupling", "program": "dft", "known_error": "In our tests on 54 crystals with direct gaps over 1.2 eV, it missed the refractive index measured below the gap by 3% on average, while Abbe numbers were about a quarter too high, and absorption near the edge was often only half the measured."}, "notes": ["Local fields would lower the index and the absorption most for light polarised perpendicular to its layers. In our tests on four layered semiconductors, that index less the one within the layers was 0.2 to 0.6 too high, so a large birefringence may be half the real one, and a small one many times too small or of the wrong sign. If p, d or f levels of Pt form a band edge, spin–orbit coupling mixes them, which can brighten a weak or forbidden transition, though not one that parity forbids.", "The onsets share the error of HSE06's gap. In our tests on nine compounds of Pd, Pt or Ir without moments, none an oxide, fluoride or chloride, HSE06 missed the measured gap by 0.3 eV on average, either way.", "Coordinates of k are in the reciprocal axes of the conventional cell.", "The remaining notes are on the crystal's structure and ground state.", "The gap in r²SCAN+rVV10 is typically 20 to 30% too narrow, by our tests."], "caution": "Some of these results are doubtful; see the notes after them.", "structure": {"cell": {"a": 13.922, "b": 5.644, "c": 5.668}, "sites": [["Pt", "8d", 0.1095, 0.2461, 0.1584], ["P", "8d", 0.0793, 0.1311, 0.7825], ["S", "8d", 0.1498, 0.3653, 0.5453]], "relaxed_in": "r²SCAN+rVV10", "starting_structure": "a guess, made by putting other elements into another crystal's structure, and relaxing or resizing it with learned potentials"}, "values": {"refractive_index_at_long_wavelengths": 3.13, "electronic_permittivity": 9.79, "refractive_index_at_589_nm": 3.46, "refractive_index_at_589_nm_by_polarisation": {"along a": 3.14, "along b": 3.62, "along c": 3.6}, "birefringence_at_long_wavelengths": 0.465, "birefringence_at_589_nm": 0.479, "abbe_number": null, "onset_of_direct_absorption_at_1_per_μm_eV": 2.67, "onset_above_band_gap_eV": 0.21, "onset_of_direct_absorption_at_10_per_μm_eV": 2.92, "direct_absorption_at_589_nm_per_μm": 0, "efficiency_of_an_ideal_solar_cell_0.5_μm_thick_by_direct_absorption_percent": 8.2}, "ground_state": {"method": "r²SCAN+rVV10", "program": "dft", "energy_above_hull_meV_per_atom": 12, "magnetic_order": "none"}, "notes_on_the_results": {"notes": ["Every transition is moved up by 0.72 eV, which makes the least direct gap 2.66 eV, as in HSE06. The band gap in HSE06 is 2.46 eV, and without phonons nothing is absorbed between the two.", "The transition across r²SCAN+rVV10's least direct gap, at a point near k = (0.34, 0.4, 0.35), is weak: its Kane energy 2|p|²/m is 0.20 eV, as a mean over polarisations (0.08 along a, 0.29 along b and 0.22 along c). That is summed over the 2 transitions within about 0.03 eV of the lowest. The first transition at that point whose mean Kane energy is 1 eV or more lies 0.38 eV higher.", "The polarisations' onsets lie close together: their spread, from where one reaches 1 per μm to where all do, is 0.02 eV.", "Up to 10 eV, the mean ε₂, smoothed by 0.1 eV, has a peak of 16 at 4.2 eV.", "The mean index rises by 0.3757 from 656 to 486 nm, for an Abbe number of 6.6, which doesn't count, since the crystal absorbs at or near those wavelengths.", "Sunlight (AM1.5G) offers 6.7 mA/cm² above the band gap of 2.46 eV, of which a film 500 nm thick on a mirror, with no reflection at its front, absorbs 4.2 by direct transitions. With only the radiative loss of a perfect absorber with that gap, a film's efficiency would be 8.2%.", "Spin–orbit coupling, which is left out, narrows the least direct gap by 0.08 eV, and may move the onsets by as much.", "The remaining notes are on the crystal's structure and ground state.", "Learned potentials relaxed some other structures of this formula and put them higher, and DFT didn't calculate them, so one may still be lower."]}, "run_times": {"this_property": ["HSE06 single point with band energies (24 atoms, 24 k-points, bands at 7 k-points): 61 s on 16 vCPUs (AMD EPYC).", "r²SCAN+rVV10 single point with independent-particle optics, 2 runs (24 atoms, 36 k-points): 65 s (1 k-point for the optics, 78 empty bands) and 18 min (128 empty bands, k·p interpolation between the k-points) on 4 vCPUs (AMD EPYC).", "Together these used 94 vCPU-minutes."]}}